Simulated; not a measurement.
{"formula": "InSiSe3", "space_group": "P-31m", "property": "point defect", "of": {"defect": "As on Se's site"}, "method": {"name": "r²SCAN+rVV10 supercell at one k-point, searched from several starting structures in PBEsol, corrected for its size, and set against HSE06's band edges", "program": "VASP 6.6.1, with our DFT code for the band edges and the permittivity, and pydefect 0.10.1 for the correction", "known_error": "Twenty-four acceptors' levels were 0.26 eV from measured ones on average, and mostly too deep, and localised holes were up to 0.8 eV too deep; formation energies were 0.5 eV off for Schottky and Frenkel pairs, nearly all in halides, and a like calculation of neutral oxygen vacancies was 0.8 eV off."}, "notes": ["Charges from +3 to −1 were calculated, in a supercell of 60 atoms whose images lie 11.3 Å apart. There, at one mean-value k-point, away from Γ, VASP relaxed 13 defect structures with PBEsol, and then, with r²SCAN+rVV10, the best at each charge that the defect held. A relaxation stops, often at its first step in the second functional, once it is predicted to gain under 4 meV more in the first or 8 meV in the second, and that gain is counted. One that runs out of steps may have up to 50 meV left. The size correction (after Kumagai and Oba) uses a static permittivity of 6.4 to 16.7 by axis.", "The remaining notes are on the crystal's structure and ground state.", "The gap in r²SCAN+rVV10 is typically 20 to 30% too narrow, by our tests."], "caution": "Some of these results are doubtful; see the notes after them.", "structure": {"cell": {"a": 6.519, "c": 6.788}, "sites": [["In", "2c", "1/3", "2/3", 0], ["Si", "2e", 0, 0, 0.1677], ["Se", "6k", 0.3362, 0, 0.2608]], "relaxed_in": "r²SCAN+rVV10", "starting_structure": "a calculated one, made by putting other elements into a structure from the Materials Project or the Crystallography Open Database and relaxing it with the learned potential PET-OMat"}, "values": {"host_band_gap_eV": 1.64, "stable_charges": [3, 1, 0, -1], "transition_levels": [{"charges": "+3/+1", "above_valence_band_eV": 0.59, "below_conduction_band_eV": 1.04}, {"charges": "+1/0", "above_valence_band_eV": null, "below_conduction_band_eV": null}, {"charges": "0/-1", "above_valence_band_eV": 0.81, "below_conduction_band_eV": 0.83, "kind": "hole localised at the defect"}], "formation_energy_with_fermi_level_at_valence_band_top_eV": {"+3": -0.79, "+2": -0.02, "+1": 0.4, "0": 1.13, "-1": 1.94}, "formation_energy_with_fermi_level_in_mid_gap_eV": 1.12, "growth_for_these_energies": {"favours_the_defect": "most", "chemical_potentials_from_elements_at_0_K_eV": {"As": 0.0, "Se": -0.68}, "in_equilibrium_with": ["solid InAs from the Materials Project", "solid SiAs₂ from the Materials Project"]}, "unpaired_electrons": {"+3": 0, "+1": 0, "0": 1, "-1": 0}}, "ground_state": {"method": "r²SCAN+rVV10", "program": "our DFT code", "energy_above_hull_meV_per_atom": 0, "magnetic_order": "none"}, "notes_on_the_results": {"notes": ["Aligned by the mean electrostatic potential, HSE06's valence-band top lies 0.25 eV below r²SCAN+rVV10's, and its conduction-band bottom 0.14 eV above r²SCAN+rVV10's, whose gap is 1.25 eV with the supercell's settings. Unless it is said below, a deep level stays put while those edges move, so its depth changes by that edge's shift.", "The level (+3/+1) takes more than one electron at once (negative U), and there the charge +2 lies 0.17 eV higher. The level (+1/0) isn't settled, since if the localised hole comes out too deep, it comes out too near the valence band. The crossing (+1/−1) doesn't depend on that, and lies 0.77 eV above the valence-band top. At the level (0/−1) the hole is localised on a single As (one with 2 In and 1 Si neighbours). Its energy is taken from the orbital that it empties, in the distorted cell with that orbital filled, since r²SCAN would spread it out, and moves with the valence-band top from r²SCAN to HSE06. In our tests holes that spread this far over their neighbours came out 0.2 to 0.3 eV too deep in a cell of the usual size.", "At a charge of −1, it has 1 Si at 2.31 Å and 2 In at 2.68 Å, where Se had 1 Si at 2.28 Å and 2 In at 2.80 Å. At a charge of +1, it has 1 Si at 2.38 Å, 1 Se at 2.51 Å and 1 In at 2.86 Å, where Se had 1 Si at 2.28 Å and 1 In at 2.80 Å, and lies 0.7 Å off the site, and one Se atom has moved 0.7 Å towards the defect's site. At a charge of +3, it has 2 Se at 2.47 Å and 1 Si at 2.49 Å, where Se had 1 Si at 2.28 Å, and lies 1.3 Å off the site. At a charge of 0 the defect has the localised hole. 37% of its orbital is on one As, with 32% in all on four Se and 7% on one In, up to 4.3 Å away. The As's bond to Si, of 2.31 Å, lengthens by 0.03 Å, and its 2 bonds to In, of 2.68 Å, lengthen by between 0.05 and 0.27 Å.", "The following capture's numbers are only for information, and aren't settled, since the carrier is loosely trapped, and in GaN such a one's emission came out 0.8 eV too low. At a charge of 0 the defect can capture an electron from the conduction-band bottom, which frees 0.83 eV. The atoms then move, by 3.1 amu^½ Å in mass-weighted distance, and give 0.36 eV to phonons, so the emission peaks at 0.46 eV. Of that relaxation, 0.09 eV is the correction for the cell's size, mostly for the ions' polarisation beyond it. The motion and its forces are only those within the cell. By the forces that set off that motion, the phonons' mean energy is 24 meV, and so the Huang–Rhys factor is 15. That makes the band 0.22 eV wide at half its height in the cold, and 0.33 eV at 300 K. The two states' parabolas cross 0.15 eV up, which is the classical barrier to capture without light. Any error in HSE06's gap passes into these energies.", "These numbers aren't settled, and are only for information. Counted from the valence-band top, the runs put the level (+1/0) at 0.73 eV.", "With the Fermi level less than 0.26 eV above the valence-band top its energy is below zero, so it would form until it had pushed the Fermi level back.", "The charge 0 is stable by only 0.04 eV, which is within this method's error, so it may not be stable at all. Only the nearest neighbours are listed, so longer bonds may be left out."]}, "run_times": {"this_property": ["Our DFT code, r²SCAN single point, 2 runs (10 atoms): 7 s (4×4×4 k-mesh) and 15 s (192 k-points) on 4 vCPUs (Intel Xeon).", "Our DFT code, r²SCAN single point with band energies, 4 runs (10 atoms): from 7 s (4×4×4 k-mesh, bands at 15 k-points) to 13 s (4×4×4 k-mesh, bands at 55 k-points) on 4 vCPUs, summing to 40 s.", "Our DFT code, HSE06 single point with band energies (10 atoms, 4×4×4 k-mesh, bands at 3 k-points): 64 s on 16 vCPUs (AMD EPYC).", "Our DFT code, r²SCAN DFPT Γ-point phonons, permittivity and Born charges with their ground state (10 atoms, 4×4×4 k-mesh, 6×6×6 k-mesh for the density and further k-points of its own for the field's response): 80 s on 16 vCPUs (AMD EPYC).", "pydefect, finite-size charge corrections, 31 runs: 2 to 4 s each on 4 vCPUs (AMD EPYC), summing to 1.7 min.", "Its runs, timed or not, include those on the perfect crystal, and any on an element, but not those behind its hull of competing phases."]}}